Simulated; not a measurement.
{"formula": "ScPd2Pt5", "space_group": "I4/mmm", "property": "optical response and colour of a metal", "method": {"name": "r²SCAN", "program": "dft", "known_error": "In our tests on 21 metals, its reflectance near 633 nm missed the measured one by 4 percentage points in the median, but by 19 to 28 in copper, TiN and AuAl₂, and in an earlier test by 38 in VN."}, "notes": ["The spectrum is that of independent particles, without local fields or spin–orbit coupling. The free electrons' damping isn't calculated, but taken as 0.1 eV. The transitions between bands are smeared by 0.1 eV, and their lifetimes, which would smooth peaks and dips, are left out.", "A reflectance is a flat surface's at normal incidence, and the colour is that of its mirror reflection in daylight. They and ε are means over polarisations. The film is free-standing and has that mean ε, and the sunlight is AM1.5G. The sphere is far smaller than the wavelength, and a value for a range is a mean over photon energy.", "The lowest plasmon is taken as the first energy at which ε₁ rises through zero with an ε₂ under 2, or under 5 if that zero is sharp."], "values": {"unscreened_plasma_energy_of_free_electrons_eV": 4.39, "least_unscreened_plasma_energy_over_polarisations_eV": 3.09, "polarisation_of_plasmon_and_onset": "across c", "lowest_plasmon_eV": null, "interband_onset_eV": null, "reflectance_percent": {"450 nm": 63, "550 nm": 68, "633 nm": 69, "650 nm": 68}, "permittivity_at_633_nm": {"ε1": -13, "ε2": 31}, "interband_ε2": {"0.5 eV": 100, "0.75 eV": 71, "1 eV": 60, "1.25 eV": 51, "1.5 eV": 39, "2 eV": 29, "3 eV": 13, "5 eV": 7.4}, "plasmonic_quality_−ε1/ε2_at_633_nm": 0.41, "colour_CIELAB": {"L*": 86, "a*": -1, "b*": 4, "C*": 4}, "sunlight_absorbed_by_an_opaque_piece_percent": 30, "daylight_through_a_10_nm_film_percent": 15, "width_of_hyperbolic_range_eV": 0.0, "absorption_of_a_small_sphere_in_water_um2_per_um3": {"400 to 700 nm": 13, "700 to 1350 nm": 3.0}, "mean_interband_ε2_from_800_to_2500_nm": 61}, "structure": {"cell": {"a": 3.947, "c": 15.871}, "sites": [["Sc", "2a", 0, 0, 0], ["Pd", "4e", 0, 0, 0.254], ["Pt", "2b", 0, 0, 0.5], ["Pt", "8g", 0, 0.5, 0.124]], "relaxed_in": "r²SCAN", "starting_structure": "a guess, made by putting other elements into another crystal's structure, and relaxing or resizing it with learned potentials"}, "ground_state": {"method": "r²SCAN", "program": "dft", "energy_above_hull_meV_per_atom": 0, "magnetic_order": "none"}, "notes_on_the_results": {"notes": ["The free electrons' plasma energy is 4.39 eV (4.9 across c and 3.1 along c). The plasmon is given for light polarised across c, where the crystal conducts best. That polarisation's ε₁ first rises through zero at 8.08 eV, but with an ε₂ of 3.2 that is too damped to count as a plasmon. With such a loss a zero counts only if its width is under a fifth of its energy, and this one's width is 7.26 eV. That polarisation has no plasmon up to 24 eV.", "For light polarised across c, the ε₂ of the transitions between bands is already over 1 at 0.3 eV, the lowest energy that is looked at, so no onset is given.", "The absorption of a small sphere of it in water has no strong, clear peak between 0.5 and 5 eV, but rises to 73 μm² per μm³ by 5 eV. The sphere's plasmon needs ε₁ near −3.5 and a small ε₂.", "From 0.59 eV to 0.78 eV, ε₁ is negative for one polarisation and positive for another. But to count as hyperbolic it has to be larger in size than ε₂ in both, and no such range is 0.05 eV wide. Within that stretch it comes nearest at 0.68 eV, where ε is −48 + 69i across c and 13 + 89i along c."]}, "run_times": {"this_property": ["r²SCAN single point with independent-particle optics (8 atoms, 512 k-points, 148 bands, k·p interpolation between the k-points): 1.9 min on 4 vCPUs (AMD EPYC)."]}}